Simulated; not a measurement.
{"formula": "Mg2InGa", "space_group": "P4/mmm", "property": "orbital make-up of the electronic states", "method": {"name": "r²SCAN, with Löwdin's projections of the states", "program": "our DFT code", "known_error": "In our tests on 61 crystals, our DFT code and VASP agreed within 0.05 eV on a centre and 1 point on a share nine times in ten, but another choice of orbitals often changes a share by 10 to 60% of itself, and typically moves a centre by 0.1 eV, or by 0.3 for an early metal's d and 0.7 for a metal's p."}, "notes": ["Our DFT code projects the states on free atoms' orbitals, made orthogonal by Löwdin's method, and our own script averages over energy, so counts and shares are approximate.", "A shell's centre is the mean energy of the middle 80% of its filled states, over all its element's atoms, and its marks are the means around their 10% and 90% points. Its count includes its share of the bonds, so a formally empty shell has one too.", "Energies are from the Fermi level, and states are counted down to −17 eV. A shell may have gaps between its marks, so its centre is a mean and needn't be a level. Weight in a distant band can pull a mark far out, and the centre too.", "Densities of states are of both spins, and are converged to about 5%, except beside narrow peaks and in dips. Those at the Fermi level are averaged over about 0.1 eV, so beside a steep edge they take in its tail.", "The rest of the states lies in shells that aren't named, such as most elements' outer s, or in no orbital, as between the atoms. Most metals' empty p shells aren't projected on, so their neighbours' counts and shares take in part of that weight.", "These states are calculated without spin–orbit coupling, which would split In 5p."], "structure": {"cell": {"a": 4.418, "c": 4.223}, "sites": [["Mg", "2e", 0, 0.5, 0.5], ["In", "1a", 0, 0, 0], ["Ga", "1c", 0.5, 0.5, 0]], "relaxed_in": "r²SCAN", "starting_structure": "a calculated one from the Alexandria database"}, "values": {"filled_shells": {"In 5s": {"electrons_per_atom": 1.4, "centre_eV": -5.55, "lower_mark_eV": -8.7, "upper_mark_eV": -1.5}, "In 5p": {"electrons_per_atom": 2.8, "centre_eV": -3.17, "lower_mark_eV": -7.2, "upper_mark_eV": -0.6}, "Ga 4s": {"electrons_per_atom": 1.5, "centre_eV": -5.86, "lower_mark_eV": -8.8, "upper_mark_eV": -1.6}, "Ga 4p": {"electrons_per_atom": 2.8, "centre_eV": -2.9, "lower_mark_eV": -6.7, "upper_mark_eV": -0.6}}, "states_at_the_fermi_level_per_eV_per_atom": 0.33, "mean_states_per_eV_per_atom_in_ranges_from_the_fermi_level": {"−1.5 to 0 eV": 0.35, "−0.3 to 0 eV": 0.36, "0 to 0.3 eV": 0.34, "0 to 1.5 eV": 0.36}, "shares_at_the_fermi_level_percent": {"Ga 4p": 31, "In 5p": 30, "Ga 4s": 7, "In 5s": 6, "the rest": 26}, "states_at_the_fermi_level_per_eV_per_atom_of_its_element": {"In 5s": 0.086, "In 5p": 0.4, "Ga 4s": 0.09, "Ga 4p": 0.42}}, "ground_state": {"method": "r²SCAN", "program": "our DFT code", "energy_above_hull_meV_per_atom": 41, "magnetic_order": "none"}, "notes_on_the_results": {"notes": ["Within 1.5 eV of the Fermi level the density of states, per eV and atom and averaged over about 0.1 eV, is highest (0.38) at +1.40 eV. Within 1.5 eV of the Fermi level it is lowest (0.33) at the Fermi level."]}, "run_times": {"this_property": ["Our DFT code, r²SCAN single point with density of states (4 atoms, 576 k-points, 3,600-point k-mesh for the density of states): 25 s on 4 vCPUs (Intel Xeon)."]}}